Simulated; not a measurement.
{"formula": "La2Pd3AgSn4", "space_group": "P-4m2", "property": "electric field gradients and quadrupole couplings", "method": {"name": "r²SCAN", "program": "our DFT code", "known_error": "In our tests on 74 crystals, 83 quadrupole couplings of various elements lay typically 10% from the measured ones, and within 25% four times in five, though small ones can be far off."}, "notes": ["The gradients are for atoms at rest. Vzz is the tensor's principal value of largest size. A coupling is the size of eQVzz/h, for the isotope's tabulated quadrupole moment Q (Stone, IAEA, INDC(NDS)-0833, 2021). A site's number counts its element's sites in the structure's order.", "Spin–orbit coupling is left out, which can move the gradients at and beside Sn. In our tests it moved some heavy elements' by next to nothing, and Bi's in Bi₂Se₃ by over half."], "caution": "Some of these results are doubtful; see the notes after them.", "values": {"sites": {"La": {"Vzz_1e21_V_per_m2": 4.59, "asymmetry": 0.28, "Vzz_axis": "along c", "isotope": "139La", "quadrupole_coupling_size_MHz": 22.9, "highest_NQR_line_MHz": 4.86}, "Pd1": {"Vzz_1e21_V_per_m2": -0.93, "asymmetry": 0.0, "isotope": "105Pd", "quadrupole_coupling_size_MHz": 14.8, "highest_NQR_line_MHz": 4.44}, "Pd2": {"Vzz_1e21_V_per_m2": -0.6, "asymmetry": 0.25, "isotope": "105Pd", "quadrupole_coupling_size_MHz": 9.62, "highest_NQR_line_MHz": 2.85}, "Ag": {"Vzz_1e21_V_per_m2": -1.59, "asymmetry": 0.0}, "Sn1": {"Vzz_1e21_V_per_m2": -13.2, "asymmetry": 0.0}, "Sn2": {"Vzz_1e21_V_per_m2": -12.8, "asymmetry": 0.0}, "Sn3": {"Vzz_1e21_V_per_m2": 2.57, "asymmetry": 0.63}}}, "structure": {"cell": {"a": 4.593, "c": 10.945}, "sites": [["La", "2g", 0, 0.5, 0.2465], ["Pd", "1a", 0, 0, 0], ["Pd", "2g", 0, 0.5, 0.6269], ["Ag", "1b", 0.5, 0.5, 0], ["Sn", "1c", 0.5, 0.5, 0.5], ["Sn", "1d", 0, 0, 0.5], ["Sn", "2g", 0, 0.5, 0.8661]], "relaxed_in": "r²SCAN", "starting_structure": "a calculated one from the Alexandria database"}, "ground_state": {"method": "r²SCAN", "program": "our DFT code", "energy_above_hull_meV_per_atom": 6, "magnetic_order": "none"}, "notes_on_the_results": {"notes": ["The gradient at Pd1 and Pd2 is what is left of large parts that cancel. In our repeats of gradients over 0.3 × 10²¹ V/m² that passed our other checks, our DFT code's and VASP's sizes differed by over a quarter at 3 of 36 sites of Pd and 12 of 55 of Pt.", "At Pd1, Pd2, Ag, Sn1, Sn2 and Sn3, a coarser mesh of k-points may change the gradient by up to a quarter, or by 0.04 × 10²¹ V/m² where it is small."]}, "run_times": {"this_property": ["Our DFT code, r²SCAN single point with electric field gradients (10 atoms, 1,620 k-points): 30 s on 16 vCPUs (AMD EPYC).", "Our DFT code, r²SCAN single point with electric field gradients (10 atoms, 784 k-points): 56 s on 4 vCPUs (AMD EPYC).", "Together these used 12 vCPU-minutes."]}}